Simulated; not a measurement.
{"formula": "Sc6CoRh2", "space_group": "Fmmm", "property": "orbital make-up of the electronic states", "method": {"name": "r²SCAN, with Löwdin's projections of the states", "program": "our DFT code", "known_error": "In our tests on 61 crystals, our DFT code and VASP agreed within 0.05 eV on a centre and 1 point on a share nine times in ten, but another choice of orbitals often changes a share by 10 to 60% of itself, and typically moves a centre by 0.1 eV, or by 0.3 for an early metal's d and 0.7 for a metal's p."}, "notes": ["Our DFT code projects the states on free atoms' orbitals, made orthogonal by Löwdin's method, and our own script averages over energy, so counts and shares are approximate.", "A shell's centre is the mean energy of the middle 80% of its filled states, over all its element's atoms, and its marks are the means around their 10% and 90% points. Its count includes its share of the bonds, so a formally empty shell has one too.", "Energies are from the Fermi level, and states are counted down to −12 eV, or −17 for Sc 3d. A shell may have gaps between its marks, so its centre is a mean and needn't be a level. Weight in a distant band can pull a mark far out, and the centre too.", "Densities of states are of both spins, and are converged to about 5%, except beside narrow peaks and in dips. Those at the Fermi level are averaged over about 0.1 eV, so beside a steep edge they take in its tail.", "The rest of the states lies in shells that aren't named, such as most elements' outer s, or in no orbital, as between the atoms. Most metals' empty p shells aren't projected on, so their neighbours' counts and shares take in part of that weight.", "The d shell of Sc is wide enough to take in part of the neighbours' states, so its weight in the filled states and at the Fermi level can be too high.", "The remaining notes are on the crystal's structure and ground state.", "r²SCAN puts the magnetic metals Cr, Fe and Co too low in energy beside many of their compounds, so one that has been made can seem unstable, most of all where that element is among its competing phases.", "r²SCAN can give a metal moments that are too large, or that the real one lacks, and can choose the wrong order."], "structure": {"cell": {"a": 4.57, "b": 11.202, "c": 13.731}, "sites": [["Sc", "8h", 0, 0.3614, 0], ["Sc", "16m", 0, 0.1385, 0.1655], ["Co", "4a", 0, 0, 0], ["Rh", "8i", 0, 0, 0.3334]], "relaxed_in": "r²SCAN", "starting_structure": "a calculated one from the Alexandria database"}, "values": {"filled_shells": {"Sc 3d": {"electrons_per_atom": 1.8, "centre_eV": -1.72, "lower_mark_eV": -3.6, "upper_mark_eV": -0.3}, "Co 3d": {"electrons_per_atom": 7.8, "centre_eV": -2.12, "lower_mark_eV": -3.3, "upper_mark_eV": -1.1}, "Rh 4d": {"electrons_per_atom": 8.4, "centre_eV": -3.04, "lower_mark_eV": -3.8, "upper_mark_eV": -2.0}}, "states_at_the_fermi_level_per_eV_per_atom": 0.66, "mean_states_per_eV_per_atom_in_ranges_from_the_fermi_level": {"−1.5 to 0 eV": 0.81, "−0.3 to 0 eV": 0.6, "0 to 0.3 eV": 0.71, "0 to 1.5 eV": 1.11}, "shares_at_the_fermi_level_percent": {"Sc 3d": 76, "Rh 4d": 5, "Co 3d": 2, "the rest": 18}, "states_at_the_fermi_level_per_eV_per_atom_of_its_element": {"Sc 3d": 0.75, "Co 3d": 0.1, "Rh 4d": 0.14}}, "ground_state": {"method": "r²SCAN", "program": "our DFT code", "energy_above_hull_meV_per_atom": 45, "magnetic_order": "ferromagnetic"}, "notes_on_the_results": {"notes": ["Within 1.5 eV of the Fermi level the density of states, per eV and atom and averaged over about 0.1 eV, is highest (1.86) at +0.85 eV. Within 1.5 eV of the Fermi level it is lowest (0.57) at −0.20 eV."]}, "run_times": {"this_property": ["Our DFT code, r²SCAN single point with density of states (9 atoms, 9×9×9 k-mesh, 16×16×16 k-mesh for the density of states, spin-polarised): 2.7 min on 16 vCPUs (Intel Xeon)."]}}